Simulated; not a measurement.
{"formula": "Rb3LiCe2Se6", "space_group": "C2/m", "property": "Bader charges", "method": {"name": "r²SCAN+rVV10, with Bader's analysis of the density", "program": "our DFT code", "known_error": "In our tests on over 100 crystals, our DFT code's and VASP's mean charges of an element differed by 0.01 e in the median, and by about 0.3 e at most, in perchlorates, where our DFT code's match a calculation with all the electrons."}, "notes": ["A Bader charge is not an oxidation state: in a salt it's usually smaller, and in an alloy it also counts how the atoms share the space.", "Our own script averages the atoms' charges, and gives any maximum of the density on a bond between two like atoms of a non-metal or metalloid to those atoms.", "The remaining notes are on the crystal's structure and ground state.", "r²SCAN leaves the 4f electron of trivalent Ce at the Fermi level, which can make an insulator a metal. A partly filled 4f shell has several states in r²SCAN, and a calculation can end in one that is up to 0.1 eV per atom above the lowest.", "The gap in r²SCAN+rVV10 is typically 20 to 30% too narrow, by our tests."], "caution": "The crystal's structure or ground state is in some doubt; see the notes after the results.", "structure": {"cell": {"a": 7.369, "b": 12.775, "c": 8.189, "beta": 107.26}, "sites": [["Rb", "2a", 0, 0, 0], ["Rb", "4g", 0, 0.3405, 0], ["Li", "2d", 0, 0.5, 0.5], ["Ce", "4h", 0, 0.1672, 0.5], ["Se", "4i", 0.2213, 0, 0.6926], ["Se", "8j", 0.2386, 0.327, 0.6977]], "relaxed_in": "r²SCAN+rVV10", "starting_structure": "a calculated one from the Alexandria database"}, "values": {"mean_charges_e": {"Rb": 0.79, "Li": 0.92, "Ce": 1.87, "Se": -1.17}, "mean_basin_volumes_Å3": {"Rb": 28.5, "Li": 4.5, "Ce": 19.7, "Se": 39.8}}, "ground_state": {"method": "r²SCAN+rVV10", "program": "our DFT code", "energy_above_hull_meV_per_atom": 33, "magnetic_order": "none"}, "notes_on_the_results": {"notes": ["The remaining notes are on the crystal's structure and ground state.", "Its Ce comes out tetravalent, with no moment, which is doubtful in a compound without N, O, F or Cl: in our tests Ce was trivalent in all 30 such compounds that had a gap and a measured structure, though most of their formulas ask for that. So the real crystal, if it exists, may have moments on Ce, and then a narrower gap or none, whatever the method's usual error."]}, "run_times": {"this_property": ["Our DFT code, r²SCAN+rVV10 single point with Bader charges (12 atoms, 108 k-points): 37 s on 16 vCPUs (Intel Xeon)."]}}